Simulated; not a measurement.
{"formula": "Yb3Fe5O12", "space_group": "Ia-3d", "property": "Bader charges", "method": {"name": "r²SCAN+U (U = 2.5 eV on Fe), with Bader's analysis of the density", "program": "our DFT code", "known_error": "In our tests on over 100 crystals, our DFT code's and VASP's mean charges of an element differed by 0.01 e in the median, and by about 0.3 e at most, in perchlorates, where our DFT code's match a calculation with all the electrons."}, "notes": ["Sites are numbered by element in the order of the structure's list, and are given only where an element's atoms differ by 0.05 e or more.", "A Bader charge is not an oxidation state: in a salt it's usually smaller, and in an alloy it also counts how the atoms share the space.", "Our own script averages the atoms' charges, and gives any maximum of the density on a bond between two like atoms of a non-metal or metalloid to those atoms.", "The values leave out spin–orbit coupling.", "The remaining notes are on the crystal's structure and ground state.", "r²SCAN binds trivalent Yb too weakly, by about 0.6 eV for each Yb atom beyond its usual error, and divalent YbCl₂ by 0.4, in our tests against measurement. It also puts Yb's filled 4f levels too high, which narrows the gap of a compound of divalent Yb or closes it.", "Beside the open 4f shell of trivalent Ce, Eu or Yb, the gap in r²SCAN+U usually opens at the 4f levels, and was 4 to 8 times too narrow in our tests on five oxides.", "r²SCAN+U can choose the wrong magnetic order, or give one to a crystal that really has none."], "caution": "The crystal's structure or ground state is in some doubt; see the notes after the results.", "structure": {"cell": {"a": 12.296}, "sites": [["Yb", "24c", 0.125, 0, 0.25], ["Fe", "16a", 0, 0, 0], ["Fe", "24d", 0.375, 0, 0.25], ["O", "96h", 0.0265, 0.0587, 0.6511]], "relaxed_in": "r²SCAN+U (U = 2.5 eV on Fe)", "starting_structure": "a calculated one from the Materials Project"}, "values": {"mean_charges_e": {"Yb": 2.18, "Fe": 1.84, "O": -1.31}, "charges_of_unlike_sites_e": {"Fe1": 1.94, "Fe2": 1.78}, "mean_basin_volumes_Å3": {"Yb": 12.0, "Fe": 8.6, "O": 12.8}}, "ground_state": {"method": "r²SCAN+U", "program": "our DFT code", "energy_above_hull_meV_per_atom": 0, "magnetic_order": "ferrimagnetic"}, "notes_on_the_results": {"notes": ["The remaining notes are on the crystal's structure and ground state.", "The ground state's band edges weren't searched for again with spin–orbit coupling, so its gap with that may be too wide."]}, "run_times": {"this_property": ["Our DFT code, r²SCAN+U single point with Bader charges (80 atoms, 4×4×4 k-mesh, spin-polarised): 6.2 min on 16 vCPUs (Intel Xeon)."]}}